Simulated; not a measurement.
{"formula": "TaNb3V4O20", "space_group": "Pm", "property": "Seebeck coefficient against doping and temperature", "of": {"carriers": "electrons"}, "method": {"name": "Boltzmann equation at a constant relaxation time, on r²SCAN's bands with spin–orbit coupling", "program": "The DFT code and BoltzTraP2 26.3.1", "known_error": "In our only tests with gaps over 1 eV in r²SCAN, on three oxides and TiCoSb, whose gaps reach 2.2 eV, it fell short of all 14 measured coefficients, typically by a third. Our checks add no k-points between the lines that a note describes, so a value can occasionally be off by several times what they show, above all where many bands cross near an edge, as in a supercell."}, "notes": ["Each mass is that of one parabolic band with as many electrons and the same conductivity or Seebeck coefficient.", "The values without an axis are for grains of all orientations side by side. In so low a symmetry the axes are the conductivity's principal ones, which are found anew at each doping and temperature.", "While one sign of carrier conducts, the coefficient depends on how the relaxation time changes with energy, and not on its length. The second set of values has scattering in proportion to the density of states, which in doped crystals missed measurements by more, nearly always falling short, and sometimes had the wrong sign.", "The highest power factor is sought among the dopings of 10¹⁷ to 10²¹ per cm³ that give the coefficient the carriers' own sign, and leave the Fermi level within 0.5 eV of the gap.", "Doping only moves the Fermi level in the static crystal's bands, which is crude at 10²¹ per cm³. Phonon drag and polarons are left out, and whether the crystal can be so doped or so heated isn't calculated.", "The remaining notes are on the crystal's structure and ground state.", "In our tests on thirteen oxides of pentavalent V, the gap in r²SCAN was from 13% narrower than the measured one to 30% wider, and more often wider."], "values": {"net_doping_per_cm3": [1e+18, 1e+19, 1e+20, 1e+21], "seebeck_coefficient_microvolt_per_K": {"300 K": [-502, -309, -142, -43], "600 K": [-612, -415, -227, -81], "900 K": [-675, -477, -283, -117]}, "seebeck_coefficient_with_scattering_by_density_of_states_microvolt_per_K": {"300 K": [-419, -228, -82, -3], "600 K": [-529, -333, -151, -19], "900 K": [-593, -395, -204, -45]}, "seebeck_coefficient_by_axis_microvolt_per_K": {"best conducting": {"300 K": [-496, -303, -138, -60], "600 K": [-638, -441, -252, -101], "900 K": [-701, -503, -308, -135]}, "second": {"300 K": [-493, -327, -157, -24], "600 K": [-599, -402, -213, -63], "900 K": [-659, -461, -267, -105]}, "third": {"300 K": [-520, -299, -132, -30], "600 K": [-595, -398, -209, -59], "900 K": [-653, -455, -261, -94]}}, "conductivity_over_relaxation_time_1e18_per_ohm_m_s": {"300 K": [0.034, 0.34, 3.2, 21], "600 K": [0.029, 0.29, 2.7, 19], "900 K": [0.023, 0.23, 2.2, 17]}, "conductivity_over_relaxation_time_by_axis_1e18_per_ohm_m_s": {"best conducting": {"300 K": [0.039, 0.39, 3.5, 31], "600 K": [0.032, 0.32, 3.2, 28], "900 K": [0.029, 0.29, 2.9, 25]}, "second": {"300 K": [0.032, 0.32, 3.3, 19], "600 K": [0.031, 0.3, 2.8, 17], "900 K": [0.023, 0.23, 2.2, 15]}, "third": {"300 K": [0.032, 0.32, 2.8, 15], "600 K": [0.024, 0.24, 2.2, 13], "900 K": [0.018, 0.18, 1.7, 11]}}, "fermi_level_above_the_conduction_band_bottom_eV": {"300 K": [-0.08, -0.02, 0.07, 0.24], "600 K": [-0.23, -0.11, 0.02, 0.22], "900 K": [-0.41, -0.23, -0.05, 0.19]}, "conductivity_mass_in_electron_masses": {"300 K": [0.82, 0.83, 0.88, 1.3], "600 K": [0.98, 0.98, 1.0, 1.5], "900 K": [1.2, 1.2, 1.3, 1.7]}, "seebeck_mass_in_electron_masses": {"300 K": [1.1, 1.1, 1.2, 1.4], "600 K": [1.3, 1.3, 1.3, 1.4], "900 K": [1.4, 1.4, 1.4, 1.5]}, "highest_power_factor_over_relaxation_time_1e10_W_per_m_K2_s": {"300 K": 6.6, "600 K": 17, "900 K": 25}, "doping_at_that_power_factor_per_cm3": {"300 K": 1e+20, "600 K": 3e+20, "900 K": 5e+20}, "seebeck_coefficient_at_that_power_factor_microvolt_per_K": {"300 K": -124, "600 K": -148, "900 K": -161}, "gap_of_these_bands_eV": 2.37}, "structure": {"cell": {"a": 6.979, "b": 5.555, "c": 11.901, "beta": 90.07}, "sites": [["Ta", "1a", -0.0009, 0, 0.0021], ["Nb", "1a", 0.1835, 0, 0.5017], ["Nb", "1b", 0.4964, 0.5, 0.384], ["Nb", "1b", 0.6854, 0.5, 0.8844], ["V", "1a", 0.3687, 0, 0.7888], ["V", "1a", 0.8095, 0, 0.2883], ["V", "1b", 0.3103, 0.5, 0.0967], ["V", "1b", 0.869, 0.5, 0.5969], ["O", "1a", 0.0158, 0, 0.3663], ["O", "1a", 0.1601, 0, 0.8655], ["O", "1a", 0.3123, 0, 0.6467], ["O", "1a", 0.8681, 0, 0.1472], ["O", "1b", 0.3666, 0.5, 0.2377], ["O", "1b", 0.5166, 0.5, 0.0204], ["O", "1b", 0.6618, 0.5, 0.5191], ["O", "1b", 0.8104, 0.5, 0.7382], ["O", "2c", 0.1817, 0.2502, 0.0658], ["O", "2c", 0.339, 0.2501, 0.4422], ["O", "2c", 0.4958, 0.2486, 0.8198], ["O", "2c", 0.6811, 0.2489, 0.3185], ["O", "2c", 0.839, 0.2501, 0.943], ["O", "2c", 0.997, 0.2513, 0.5667]], "relaxed_in": "r²SCAN", "starting_structure": "a calculated one from the Materials Project"}, "ground_state": {"method": "r²SCAN", "program": "dft", "energy_above_hull_meV_per_atom": 0, "magnetic_order": "none"}, "notes_on_the_results": {"notes": ["The bands have a gap of 2.37 eV, against a gap of 2.38 eV without spin–orbit coupling.", "Within 0.3 eV of their bottom, the conduction bands have minima at Γ (one valley) and at Γ (one valley, 0.04 eV higher).", "The sums count the calculated bands' states within 1.2 eV of the band edges, with BoltzTraP2's limit on the Fermi function's argument (fd._FD_XMAX) set to 60. For the second set, our script finds the mean squared velocity at each energy in bins of 0.005 meV, on up to eight randomly shifted k-meshes.", "BoltzTraP2 interpolated the bands from 547 k-points that symmetry leaves distinct, and misses further points near the edges by about 1 meV. The crystal's lattice planes lie up to 11.9 Å apart, so each k-point near a band edge was put on a line of 16 across the zone, at right angles to those planes. As a check, the sums were repeated with lines of half as many, and with a Fourier series that is smoother from one line to the next, each time with other random shifts. That changes the given tables of Seebeck coefficients and conductivities by 2% or less, with a coefficient's size taken as at least 86 μV/K and at most 500."]}, "run_times": {"this_property": ["r²SCAN+SOC single point with band energies, 3 runs (28 atoms, 24 k-points): from 47 s (bands at 12 k-points) to 2.0 min (bands at 103 k-points) on 16 vCPUs (Intel Xeon), summing to 4.2 min.", "r²SCAN+SOC single point with band energies, 3 runs (28 atoms, 24 k-points, bands at 148 k-points): 2.6 to 5.6 min each on 16 vCPUs (Intel Xeon), summing to 11 min.", "BoltzTraP2, band interpolation and Boltzmann transport, 3 runs (28 atoms, 44 bands): from 41 s to 49 s (both of those: 547 irreducible k-points) on 4 vCPUs (AMD EPYC), summing to 2.3 min.", "BoltzTraP2, band interpolation and search for valleys (28 atoms, 44 bands, 109 irreducible k-points): 3 s on 4 vCPUs (AMD EPYC).", "Together these used 4.3 vCPU-hours."]}}